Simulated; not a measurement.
{"formula": "Y2FeGa", "space_group": "P4/mmm", "property": "relaxed structure and formation energy", "method": {"name": "r²SCAN", "program": "dft", "known_error": "On magnetic metals in our tests, it missed measured formation enthalpies by 0.08 eV per atom and volumes by 2% on average. Its competing phases and elements may have used any of our builds. Put on one zero, their energies agreed within 0.13 meV per atom in nine of ten, but about one magnetic run in fifty ended in another state."}, "notes": ["A learned potential took the relaxation's first steps, and DFT finished it. No distortion of lower symmetry was looked for, except any that an order of spins or orbitals brings, so the crystal may be unstable against one.", "The hull is built from a list of measured and predicted phases of these elements, in the same method. Most of those were relaxed by a learned potential and then loosely by DFT, which in a few left the potential's cell as it was.", "In our tests the cohesive energies of 22 transition metals missed by 0.4 eV per atom on average, and a compound carries its elements' errors in proportion.", "The states at the Fermi level are averaged over about 0.1 eV.", "The formation energy is relative to hcp Y (ferromagnetic in r²SCAN, unlike the real metal; the moments lower that metal by about 40 meV per Y atom), ferromagnetic bcc Fe and α-Ga.", "Our list of phases has no other structure of this formula, so none was compared.", "r²SCAN puts the magnetic metals Cr, Fe and Co too low in energy beside many of their compounds, so one that has been made can seem unstable, most of all where that element is among its competing phases. In our tests, the formation energies of CoSb, Co₂P, Zr₂Co, HfCo₂, FeGe, FeSi and Cr₃Si lay about 0.1 to 0.2 eV per atom above measured ones, but those of Pt's alloys with Cr or Fe (CrPt₃, FePt, FePt₃ and Fe₃Pt) lay about as far below.", "r²SCAN can give a metal moments that are too large, or that the real one lacks, and can choose the wrong order."], "caution": "Some of these results are doubtful; see the notes after them.", "structure": {"cell": {"a": 3.493, "c": 7.239}, "sites": [["Y", "2g", 0, 0, 0.2431], ["Fe", "1c", 0.5, 0.5, 0], ["Ga", "1d", 0.5, 0.5, 0.5]], "relaxed_in": "r²SCAN", "before_relaxation": {"source": "a calculated one from the Alexandria database", "space_group": "P4/mmm", "cell": {"a": 3.51, "c": 7.018}, "sites": [["Y", "2g", 0, 0, 0.2352], ["Fe", "1c", 0.5, 0.5, 0], ["Ga", "1d", 0.5, 0.5, 0.5]]}}, "values": {"formation_energy_eV_per_atom": -0.224, "energy_above_hull_meV_per_atom": 190, "cohesive_energy_eV_per_atom": 4.16, "band_gap_eV": 0.0, "states_at_fermi_level_per_eV_per_atom": 0.8, "unenhanced_sommerfeld_coefficient_mJ_per_K2_per_mol_of_atoms": 1.89, "density_g_per_cm3": 5.7, "volume_Å3_per_atom": 22.08, "magnetic_order": "antiferromagnetic", "kind_of_order_is_decided_in_this_method": false, "net_moment_μB_per_formula_unit": 0.0, "dimensions_of_bonding": 3, "is_polar": false, "nearest_neighbours_Å": {"Y–Fe": 3.03, "Y–Ga": 3.09}, "neighbours": {"Y": "4 Fe at 3.03 Å, 4 Ga at 3.09 Å and 5 Y (4 at 3.49 and 1 at 3.52 Å)", "Fe": "8 Y at 3.03 Å and 4 Fe at 3.49 Å", "Ga": "8 Y at 3.09 Å"}, "shortest_distances_of_other_pairs_Å": {"Ga–Ga": 3.49, "Fe–Ga": 3.62}, "lowest_mixture_of_other_formulas": [{"formula": "Y3Ga2", "space_group": "I4/mcm", "share_of_atoms": 0.625, "formation_energy_eV_per_atom": -0.653, "structure_is_from": "the Materials Project"}, {"formula": "Y6Fe23", "space_group": "Fm-3m", "share_of_atoms": 0.315, "formation_energy_eV_per_atom": -0.017, "structure_is_from": "the Materials Project"}, {"formula": "Y", "share_of_atoms": 0.06}], "energy_above_that_mixture_meV_per_atom": 190}, "notes_on_the_results": {"notes": ["The magnetic order is undecided, since the lowest states are too close to rank with confidence."]}, "run_times": {"relaxation_and_ground_state": ["The learned potential PET-OMat, first guess at the structure, which DFT may not use (4 atoms): 7 s on 4 vCPUs (AMD EPYC).", "r²SCAN single point, 11 runs: from 7 s (4 atoms, 100 k-points, spin-polarised) to 16 s (8 atoms, 200 k-points, spin-polarised, light settings) on 4 vCPUs (Intel Xeon), summing to 2.1 min.", "r²SCAN single point, 3 runs (spin-polarised): from 11 s (8 atoms, 1,176 k-points) to 29 s (16 atoms, 108 k-points, light settings) on 16 vCPUs (Intel Xeon), summing to 63 s.", "r²SCAN relaxation, 2 runs (4 atoms, 432 k-points): 11 s (5 steps) and 29 s (spin-polarised, 7 steps) on 4 vCPUs (Intel Xeon).", "r²SCAN relaxation, 2 runs (spin-polarised): 12 s (8 atoms, 256 k-points, 4 steps) and 29 s (4 atoms, 2,352 k-points, 5 steps) on 16 vCPUs (Intel Xeon).", "r²SCAN single point, 2 runs (8 atoms, spin-polarised, light settings): 31 s (192 k-points) and 3.0 min (250 k-points) on 4 vCPUs (Intel Xeon).", "r²SCAN single point with band energies (8 atoms, 1,176 k-points, bands at 141 k-points, spin-polarised): 32 s on 16 vCPUs (Intel Xeon).", "Together these used 62 vCPU-minutes."]}}